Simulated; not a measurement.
{"formula": "SrWO4", "space_group": "I4_1/a", "property": "vacancy", "of": {"defect": "W vacancy", "charge": 0}, "method": {"name": "r²SCAN supercell, relaxed in a fixed cell", "program": "our DFT code", "known_error": "In 25 pure metals the vacancy's energy was 0.3 eV from the measured one on average and up to 1.1 eV off, and five vacancies other than O's in compounds with a gap were 0.2 to 1.1 eV too low; no alloy or metallic compound was checked, and of magnetic compounds only two oxides, whose O vacancies were 0.3 and 0.9 eV too high."}, "notes": ["It is in a supercell of 60 atoms that repeats every 10.5 Å.", "In the compound the chemical potential of W is at most its element's, and wherever it is lower, the vacancy costs less by as much.", "Only the neutral defect was calculated, though in a crystal with a gap a charged one may cost less.", "The values leave out spin–orbit coupling.", "The remaining notes are on the crystal's structure and ground state.", "In a wide-gap oxide of Ti, V, Nb, Ta, Mo or W, the gap in r²SCAN is typically 0 to 15% below the measured edge of absorption, by our tests."], "caution": "Some of these results are doubtful; see the notes after them.", "values": {"formation_energy_with_its_atom_put_in_its_element_eV": 13.48, "element_as": "bcc W (space group Im-3m)", "change_of_net_moment_muB": 0.0, "is_lower_by_another_search": true}, "structure": {"origin_choice": 2, "cell": {"a": 5.431, "c": 11.93}, "sites": [["Sr", "4a", 0, 0.25, 0.125], ["W", "4b", 0, 0.25, 0.625], ["O", "16f", 0.1411, 0.015, 0.7076]], "relaxed_in": "r²SCAN", "starting_structure": "a calculated one from the Materials Project"}, "ground_state": {"method": "r²SCAN", "program": "our DFT code", "energy_above_hull_meV_per_atom": 0, "magnetic_order": "none"}, "notes_on_the_results": {"notes": ["With no atom moved, it would take 23.80 eV in a run without spin, and perhaps far less with spin.", "Relaxing moves the nearest atoms: 4 O by between 1.11 Å inwards and 0.07 Å outwards. That counts only the distance from the site, and the whole move is up to 1.53 Å. The distances that shorten by 0.4 Å or more, to under 3.6 Å, are 3 O–O from 2.88 to 1.43 Å, 1 O–W from 3.07 to 2.60 Å, 1 O–Sr from 3.89 to 3.23 Å, 1 O–Sr from 4.55 to 3.41 Å, 1 O–Sr from 4.60 to 3.53 Å, 1 O–W from 4.29 to 3.41 Å and 2 more, which may include new bonds.", "The crystal's gap in r²SCAN is 4.97 eV, and the vacancy leaves 2.0 electrons in it, about 1.0 eV above the valence band, and 4.0 electrons in it, about 1.8 eV above the valence band. Further filled levels lie up to about 0.2 eV above the valence band.", "One Sr lies 6.8 Å away, about as far as the supercell reaches, yet its bond to one O, which is 4.2 Å from the defect, goes from 2.62 to 2.82 Å. So the distortion may be that of the defect and its copies together, and a lone one's may differ. A learned potential (PET-OMat) gave DFT its first guess. It also pushed the atoms around this vacancy to look for other minima, and the lowest that it reached in that way led DFT to the form that counts. Such a search can miss a still lower one. Four further starting structures for DFT had a new bond or two between the vacancy's anions. Those gave no clearly lower form. Also relaxed: the same site from a starting structure with bonded anions, 0.03 eV higher (its largest move is O's 1.63 Å, its shortest new contact is O–O at 1.43 Å and its highest filled level lies about 2.1 eV above the valence band); the same site from a starting structure with bonded anions, 0.26 eV higher (its largest move is O's 2.57 Å, its shortest new contact is O–O at 1.32 Å and its highest filled level lies about 2.4 eV above the valence band); the same site from a starting structure with bonded anions, 0.34 eV higher (its largest move is O's 1.01 Å, its shortest new contact is O–O at 1.32 Å and its highest filled level lies about 2.4 eV above the valence band); the same site from the undistorted crystal, 4.79 eV higher.", "Our separate study of its charges, by VASP in the same functional, gave the neutral vacancy 13.07 eV against its element. So a lower form may have been missed here, though that study's supercell and single k-point may account for a few tenths of an eV."]}, "run_times": {"this_property": ["The learned potential PET-OMat, relaxations of a supercell with a vacancy (59 atoms, 1 defect position): 88 s on 16 vCPUs (Intel Xeon).", "Our DFT code, r²SCAN relaxation in a fixed cell, 9 runs (2×2×2 k-mesh): from 25 s (60 atoms, 6 steps) to 1.8 min (59 atoms, 26 steps) on 16 vCPUs (AMD EPYC), summing to 8.8 min.", "Our DFT code, r²SCAN single point, 18 runs (59 atoms): from 13 s (2×2×2 k-mesh, spin-polarised) to 50 s (3×3×3 k-mesh) on 16 vCPUs (AMD EPYC), summing to 8.6 min.", "Our DFT code, r²SCAN single point, 3 runs: from 4 s (12 atoms, 135 k-points) to 29 s (59 atoms, 2×2×2 k-mesh) on 4 vCPUs, summing to 43 s.", "Together these used 5.1 vCPU-hours.", "Its runs, timed or not, include those on the perfect crystal, but not any shared ones behind its element's energy."]}}